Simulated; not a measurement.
{"formula": "CuRhS2", "space_group": "R-3m", "property": "electric field gradients and quadrupole couplings", "method": {"name": "r²SCAN", "program": "dft", "known_error": "In our tests on 74 crystals, 83 quadrupole couplings of various elements lay typically 10% from the measured ones, and within 25% four times in five, though small ones can be far off."}, "notes": ["The gradients are for atoms at rest. Vzz is the tensor's principal value of largest size. A coupling is the size of eQVzz/h, for the isotope's tabulated quadrupole moment Q (Stone, IAEA, INDC(NDS)-0833, 2021).", "The remaining notes are on the crystal's structure and ground state.", "r²SCAN puts Cu's and Ag's filled d levels too high, so such a compound's gap is typically 0.6 to 1.1 eV too narrow, and can close."], "values": {"sites": {"Cu": {"Vzz_1e21_V_per_m2": -10.4, "asymmetry": 0.0, "Vzz_axis": "along c (towards a neighbouring S)", "isotope": "63Cu", "quadrupole_coupling_size_MHz": 55.2, "highest_NQR_line_MHz": 27.6}, "Rh": {"Vzz_1e21_V_per_m2": 4.91, "asymmetry": 0.0}, "S": {"Vzz_1e21_V_per_m2": -0.092, "asymmetry": 0.0, "isotope": "33S", "quadrupole_coupling_size_MHz": 0.154, "highest_NQR_line_MHz": 0.077}}}, "structure": {"cell": {"a": 3.55, "c": 19.954}, "sites": [["Cu", "3a", 0, 0, 0], ["Rh", "3b", 0, 0, 0.5], ["S", "6c", 0, 0, 0.1068]], "relaxed_in": "r²SCAN", "starting_structure": "a calculated one from the Alexandria database"}, "ground_state": {"method": "r²SCAN", "program": "dft", "energy_above_hull_meV_per_atom": 47, "magnetic_order": "none"}, "notes_on_the_results": {"notes": ["By Löwdin's projections, Cu's d orbitals hold 9.75 electrons, and dxy + dx²−y² − (dxz + dyz)/2 − dz² is +0.18, with z along the axis of Vzz. These counts move charge from anions to cations, so they compare only between sites with like neighbours, and to about 0.03 electron. A positive imbalance makes Vzz more positive, but uneven p orbitals, which aren't counted, often outweigh it."]}, "run_times": {"this_property": ["r²SCAN single point with electric field gradients (4 atoms, 578 k-points): 6 s on 4 vCPUs (AMD EPYC).", "r²SCAN single point (4 atoms, 578 k-points): 6 s on 4 vCPUs (AMD EPYC).", "Together these used 48 vCPU-seconds."]}}